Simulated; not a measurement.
{"film": "CuAl", "face": "η₂-CuAl(001)", "precursor": "Cu(hfac)(vtms)", "co_reactants": ["AlI3", "H2"], "abbreviations": {"vtms": "vinyltrimethylsilane, SiC5H12", "Hhfac": "hexafluoroacetylacetone (enol), C5H2O2F6", "hfac": "hexafluoroacetylacetonate, C5HO2F6"}, "about": "A calculated cycle of thermal atomic layer deposition (ALD), in growth on one face of the film itself, so it says nothing of nucleation on another material. Its values are calculated, and use a measurement only where they say so. The precursor and the process may never have been tried, and volatility wasn't calculated. * marks an adsorbed species, (g) a gas and (s) a solid. Formulas show which atoms are joined, and no multiple bonds.", "caveat": "In rev-vdW-DF2's tests of this slab with Cl, CO and an adatom, a finer k-mesh than the energies' moved an energy of adsorption by up to 0.02 eV (1.6%), a wider cell (where the site was the same) by 0.01 eV (1.1%), and more held layers by 0.05 eV (3.6%), where the percentages are of those energies' mean size. The film is taken to be this form of the crystal, though it may grow in another, or be amorphous.", "series": ["Thermal ALD on η₂-CuAl(001) with AlI3 and then H2, in which the metal's precursor changes", "Thermal ALD on η₂-CuAl(001) from Cu(hfac)(vtms), in which the co-reactant changes", "Thermal ALD from Cu(hfac)(vtms) and AlI3 and then H2, in which the film or its face changes"], "conditions": "Cu(hfac)(vtms) at 10 Pa for 2 s, then AlI3 at 100 Pa for 10 s, then H2 at 100 Pa for 10 s, each followed by 5 s in vacuum. Single AlI3 units are in equilibrium with larger molecules, which are taken to land as such units with no barrier.", "method": {"slab": "The slab was cut from the crystal at rev-vdW-DF2's lattice (a = 12.064, b = 4.085, c = 6.914 Å), and is 11.3 Å thick, with its lowest 70% of atoms held and Al and Cu outermost. That cell is monoclinic, with β = 124.9°. In rev-vdW-DF2 it had the lowest surface energy of 43 endings of 6 low-index faces that aren't polar, each in its smallest cell, at chemical potentials midway between those of the film's equilibria with its two neighbouring solids.", "dft": "Plane-wave PAW DFT in our DFT code. Each adsorbed fragment and each step was calculated alone on a slab about 11 to 14 Å wide. Learned potentials proposed poses and paths, and rev-vdW-DF2 gave the structures and the adsorbates' harmonic vibrations. r²SCAN+rVV10, optB88-vdW and RPBE are single points on those. optB88-vdW is close kin to rev-vdW-DF2, so their agreement shows little. RPBE has no dispersion, and can leave a molecule unbound on those structures, which acts as a false barrier to its landing, so its kinetics means little for bulky precursors.", "network": "The steps were listed by rule: the loss of each ligand, the scissions of small fragments, chosen transfers of H and of ligands, and the ways to volatile products. A step outside that list may be faster. A metal complex or silane that any of our cycles doses is taken only in the pose in which it lands, even where a step makes it on the face. Some have a form that is lower by 0.2 to about 2 eV, so such a step can be far too slow. A larger ligand breaks down only by the one or two routes that a rough search with the learned potential PET-MAD found easiest, and takes H in one order. That choice matters: for one Ru precursor, adding other cycles' carbon fragments cut the growth 7 to 600 times, and the precursor's own deposition thousands of times. The co-reactant by itself runs on all this cycle's steps, which depend on the precursor's ligands, so its own deposit, and whether growth counts as self-limited, can differ greatly between cycles on one face.", "rates": "Harmonic transition-state theory, on the adsorbates' own modes less a saddle's lowest, with those under 50 cm⁻¹ raised to that, and ideal gases with their full entropy. There's no tunnelling, and equivalent paths count once. Diffusion and a molecule's landing in its adsorbed state are assumed to have no barrier. An atom joins or leaves a solid, with no barrier, as a bare adatom. On a flat face a lone one usually lies well above the solid, so the last ligand may leave more easily at a real step or island. A metal atom can also do so with one of the face's O, as at a kink, and in a further run with one halogen. Either can give etching, which may or may not be real. Where DFT's layers of a compound film's own elements, or of Al or Zn, gather into islands, atoms also pass straight between those and the solids, which can speed etching as well as growth, though a step's values are a lone adatom's. Other atoms first have to leave theirs.", "simulation": "Our own mean-field rate equations, with 15 sites a nm² and nothing fitted to measurements, ran from the clean face for up to 100 cycles. Residues can go on building up for thousands, so even a growth that isn't marked as still changing may later fall, or stop. By-products never return, one with a metal, Si or B but no C or H leaves no faster than its vapour pressure in that functional allows (where it isn't also a reactant, and the calculated solids and 100 Pa of O2 can make it up; RPBE's is often many powers of ten above the others', and can give false etching), and the face keeps its structure. In a cycle, residues stay on top and block the face, and a solid that their chemical potentials favour is only noted. The precursor was also run by itself, on the steps that all its cycles on this face share, and once more with its metal's carbides, nitrides, oxides and phosphides free to grow and one atomic layer of the film within reach. Any carbon of its own can also become graphite, with no barrier, in a third such run, and in no other. In those three its own O, and its N except on a nitride, are crowded as its other fragments are. No other solid has a surface of its own, so the model can miss the growth of an oxide that ends a real window. The cycles ended sooner only where they repeated exactly, or were very slow to integrate. Any others are marked as still changing if their deposit varied by over 5% plus 0.005 atoms a nm² in the last 30, unless they swing. A swing's mean can depend on the time steps. The metal and each calculated compound of the film's two elements can grow, with no barrier to nucleation or to mixing, though a bare metal atom reaches a compound only through its pure solid, and one atomic layer of the earlier film can react in each cycle, or in the whole of a reactant's run by itself. Many windows rest on that depth. Bare foreign adatoms that are under 1e-20 a site name no solid, unless the face also holds islands of them, or bare carbon chains.", "crowding": "A fragment's binding weakens as in DFT's layers of it, or of one with the same two or more atoms other than H, and steeply beyond the densest, which a small cell can make too sharp for a large ligand. Any other, and NH3, is raised by the layer's spreading pressure times its van der Waals footprint, and if it's volatile by at most its binding. Any attraction in DFT's layers is left out, unless single atoms gather into islands. A gas with a calculated vapour pressure counts as volatile above 1e-4 Pa, a sharp switch that can itself start or stop the growth. Only this cycle's own layers lend their curves, so another cycle on this face may crowd the same fragment differently. A molecule that may lie on top of the layer takes almost no room, so one that evaporates slowly can pile up past a layer. A metal complex's saddle is raised as its reactants are, and any other by the mean of its two sides. There are no hydrogen bonds between unlike species, so NH3 and H2O are hindered too much. In 5678 of our rev-vdW-DF2 calculations of a fragment or a saddle in a layer of another, made after this rule was chosen, the mean rise was 0.52 eV, and 0.80 eV by this rule, whose mean error was 0.50 eV (77% of the rises' mean size). 40% of those layers were of O, CO, Cl or F, and 75% on pure metals. A full layer can jam, since a step's products need their whole size in it, which can give a false lack of growth. Growth can be very sensitive to those sizes: making one residue 7% smaller cut one cycle's a hundredfold, and giving fragments that differ only in H their own sizes, in place of one, moved some onsets by over 200 K, in several functionals alike. The model also assumes that H crowds only H, that bare metal atoms crowd only each other, that a co-reactant's own O, N, halogen, Si, B, Al or Zn species crowd only each other (but for O beside a halide or oxide precursor), and that all the rest crowd each other. In DFT's layers those groups do crowd each other. The assumption stands in for a real layer's defects and for reactions on top of it, so the groups' amounts can add up to more than a real face holds. One further run has a single group. Where a layer was calculated in two cells, and its lone fragment binds more strongly in the wider one than in the narrower, that gain is left out, as is any smaller repulsion."}, "checks_against_measurements": ["This model missed our pass mark against published processes (70% of each outcome right, and temperatures within 50 K, better than guessing their median and 75% in order). So did an earlier version, whose cases guided its changes. It ran at its own doses, on flat faces, and is fitted to no case, but wasn't built blind to any. Growth counted, self-limited or not, at any temperature that the paper tried, unless one foreign solid stayed favoured. The figures are rev-vdW-DF2's. Its new cases are too few for a pass. Of 6 processes that grew the metal, it grew it in 3, but all of those are just old cases with one more dose. In 6 that grew an oxide or a nitride, it grew no metal, but nothing else either. For 7 precursors, its temperatures of decomposition were a mean 219 K from the published ones (42% of the absolute temperature; +162 K with its sign), or 120 K (23%; +40 K) if their carbon can become graphite, against 85 K for guessing their median. Many of the published ones are only upper bounds, and one is disputed. On the old cases, which are no test of the changes, it grew the metal in 19 of the 24 that did (RPBE in 4, and rev-vdW-DF2 in 2 if every adsorbate crowds every other), and wrongly in 3 of the 11 that didn't. It was off by 78 K (16%; +58 K) in 18 lowest reported temperatures of growth, against 47 K for guessing, and by 267 K (50%; +255 K) in 8 of decomposition, or 126 K (24%; +37 K) with graphite, against 86 K. Temperatures outside 50 to 650 °C count as those ends, and without graphite 9 of the 15 precursors didn't decompose below 650 °C. Most of the processes that grew the metal burn the ligands of Ru, Rh or Ir, and none confirms the model's growth from a chloride, or of a silicide or an aluminide.", "The model also missed our pass mark on published processes for Co, Cu, Ni, Pt, W and four nitrides, with no silicide or aluminide among them. They were listed beforehand, but the model was then changed after runs on closely related cycles, and a few weren't calculated. In rev-vdW-DF2 it grew the metal in 13 of 15 that did (7 if every adsorbate crowds every other, and 4 in RPBE), though two of those were only a Cu precursor's own decomposition. The count stayed at 13 until more of nitrogen's steps were added, which made it 14, but that came after these results had been seen, so the gain is no test. It grew the metal in just 2 of 12 more that had been set aside as poorer tests. It grew a conducting nitride in 2 of 10 that did, and only from 450 °C. Of 28 that gave an oxide, another nitride or nothing, it wrongly grew the conductor in 11 (4 with that crowding), and nothing in 14. With O₂ or O₃ as the only co-reactant, all 12 processes of Co, Cu, Ni and W really gave oxides, but it gave the metal in 7. It was off by a mean 122 K (23% of the absolute temperature; +89 K with its sign) in 11 lowest reported temperatures of growth, most of all on the nitrides, against 79 K for guessing their median. In 11 temperatures of decomposition, many only bounds and none on Cu or Ni, it was off by 264 K (51%; +264 K), or 135 K (26%; +84 K) with graphite, against 66 K. Those figures count as 650 °C the 2 that didn't grow below that, and the 7 that didn't decompose (1 with graphite).", "Against the tabulated enthalpies of 26 whole reactions of 12 precursors (halides, carbonyls and RuO₄), for each molecule of precursor, the mean absolute error was 1.57 eV (47% of the mean size) in rev-vdW-DF2, 1.59 (47%) in r²SCAN+rVV10, 1.94 (57%) in optB88-vdW and 1.76 (52%) in RPBE. Every one was too far uphill in every method, so the methods' spread doesn't show this error. VASP repeated three of them in all but RPBE, and was a further 0.05 to 0.36 eV uphill (2% to 13% of the error). In rev-vdW-DF2, 93 differences between them of over 0.3 eV (5.1 on average) were 15% off, and 95% had the right sign. So rev-vdW-DF2 missed our pass mark (0.5 eV and 15%). For 3 that burn two precursors' ligands, the mean absolute error was 5.53 eV (8.9% of the mean size) in rev-vdW-DF2, 4.46 (7.1%) in r²SCAN+rVV10, 5.67 (9.1%) in optB88-vdW and 4.88 (7.8%) in RPBE. So rev-vdW-DF2 missed our pass mark (the same).", "Against 15 barriers of small molecules on Ru, Rh, Ir and NiAl, derived from measurements (three are those of functionals that match molecular beams, one of them RPBE), the mean absolute error was 0.41 eV (46% of the mean size) in rev-vdW-DF2, 0.50 (55%) in r²SCAN+rVV10, 0.35 (39%) in optB88-vdW and 0.16 (18%) in RPBE. On average rev-vdW-DF2 put the 7 from the gas 0.56 eV (77%) too low, the 5 splittings on the surface 0.29 eV (31%) too low and the 3 recombinations 0.28 eV (22%) too high. In rev-vdW-DF2, 29 differences between them of over 0.2 eV (0.87 on average) were 58% off, and 86% had the right sign. So rev-vdW-DF2 missed our pass mark (0.2 eV and 25%, with differences under 50% off and 85% right in sign). RPBE met it. Trends between faces are barely tested. No measured case had a halogen, a precursor or a large ligand, or was on Mo or a silicide.", "Against 9 binding energies of H, O and small molecules on Ru, Rh and Ir, derived from measurements, the mean absolute error was 0.33 eV (29% of the mean size) in rev-vdW-DF2, 0.49 (43%) in r²SCAN+rVV10, 0.33 (29%) in optB88-vdW and 0.29 (25%) in RPBE. In rev-vdW-DF2, all of them were too strong. RPBE's error is mostly that of NH₃ and two alkanes, which it binds too weakly or not at all. In rev-vdW-DF2, 7 differences between them of over 0.2 eV (0.61 on average) were 25% off, and 100% had the right sign. So rev-vdW-DF2 missed our pass mark (0.2 eV and 25%, with differences under 50% off and 85% right in sign). Trends between faces are barely tested. No measured case had a halogen, a precursor or a large ligand, or was on Mo or a compound."], "this_network": {"fragments": 99, "steps": {"with a saddle": 129, "with no saddle on their lowest proposed path": 2, "with an estimated top": 3, "dropped, since a fragment of theirs falls apart by itself": 2, "left out for want of a value": 1}, "layers": 17, "left_out": ["AlH(hfac)* → AlH* + hfac*"]}, "how_steps_are_given": "Each functional's list is the reaction energy and the barrier (electronic, in eV), and log10 of the rate constant per second at 200, 300 and 400 °C. All are for the bare face, and count from reactants that lie apart, so crowding changes them. A rate is the constant times each reactant's coverage, and a landing's is for one site at its dose's pressure. The bonds and the prefactor are rev-vdW-DF2's, and the prefactor goes with the electronic barrier at 300 °C. The lists of fastest steps rank only scissions, chosen transfers and desorption, and not additions or most other reverse steps, which may be faster.", "cycle": {"simulation": "rev-vdW-DF2's at 400 °C", "outcome": "no growth of CuAl", "route": "A closed route for one unit of film, which doesn't run at any useful rate. It's pieced together from the commonest steps in any of that simulation's cycles, with a preference for taking up a co-reactant and for ordinary by-products.", "net": {"reaction": "Cu(hfac)(vtms)(g) + [AlI3]2(g) + 2 H2(g) → CuAl(s) + Al(hfac)I2(g) + vtms(g) + 4 HI(g)", "electronic energy, and free energy at 200, 300 and 400 °C with each gas at 1 bar, in eV": {"rev-vdW-DF2": [2.32, 0.67, 0.37, 0.07], "r²SCAN+rVV10": [2.46, 0.81, 0.51, 0.21], "optB88-vdW": [2.6, 0.96, 0.65, 0.35], "RPBE": [2.1, 0.46, 0.15, -0.15]}, "agreement": "The functionals agree on the sign at 300 °C, where they differ by up to 0.50 eV, or 119% of its mean size.", "by_other_methods": {"about": "Enthalpy at 298 K, partly from measurement. The gases and the solid's free atoms are in each method, in Gaussians, with rev-vdW-DF2's vibrations. The atoms condense by their elements' measured enthalpies of sublimation (CRC Handbook, 2000), and a compound forms from its elements in rev-vdW-DF2. It has no spin–orbit coupling, whose lowering of a heavy atom would put deposition further downhill. No rate or simulation uses it. Against the tabulated enthalpies of 12 reductions of gaseous halides and oxides by H₂, the mean absolute error was 0.46 eV (20% of the mean size) in ωB97M-V, 0.55 (23%) in ωB97M(2) and 0.35 (15%) in CCSD(T). So ωB97M-V missed our pass mark (0.5 eV and 15%). On the 26 reactions by which the slabs' methods were checked, the mean absolute error was 0.72 eV (21% of the mean size) in ωB97M-V, 0.85 (25%) in ωB97M(2) and 0.32 (9.4%) in CCSD(T). On the 3 that burn ligands, the mean absolute error was 1.68 eV (2.7% of the mean size) in ωB97M-V, 1.68 (2.7%) in ωB97M(2) and 0.32 (2.1%) in CCSD(T) (on the 1 that gave a value). No scored case had Rh or Ir.", "enthalpy_at_25_°C_eV": {"CCSD(T)": 2.78, "ωB97M-V": 2.32, "ωB97M(2)": 2.82}}}, "doses": [{"dose": "Cu(hfac)(vtms)", "sum": "CuAl(s) + Cu(hfac)(vtms)(g) → 2 Cu(s) + Al(hfac)* + vtms(g)", "steps": [{"step": "Cu(hfac)(vtms)(g) → Cu(hfac)(vtms)*", "rev-vdW-DF2": [-3.68, 0.0, 3.6, 3.6, 3.5], "r²SCAN+rVV10": [-3.98, 0.0, 3.6, 3.6, 3.5], "optB88-vdW": [-4.07, 0.0, 3.6, 3.6, 3.5], "RPBE": [-1.26, 0.0, 3.6, 3.6, 3.5]}, {"step": "Cu(hfac)(vtms)* → Cu(vtms)* + hfac*, with no saddle by assumption", "note": "Many starts of Cu(hfac)(vtms)* fell apart as they relaxed on the learned potential PET-MAD, so the simulation lets it split and rejoin with no saddle, beside any path that has one. DFT didn't test that.", "reaction_energy_eV": {"rev-vdW-DF2": -0.39, "r²SCAN+rVV10": -0.29, "optB88-vdW": -0.34, "RPBE": -0.62}}, {"step": "Cu(vtms)* → Cu* + vtms*", "note": "Its top is the highest of several saddles.", "rev-vdW-DF2": [-0.12, 0.42, 7.9, 8.6, 9.2], "r²SCAN+rVV10": [0.25, 0.52, 6.8, 7.8, 8.4], "optB88-vdW": [-0.27, 0.36, 8.5, 9.1, 9.6], "RPBE": [-0.1, 0.52, 6.8, 7.7, 8.4], "bonds_at_the_saddle": "Cu–C 2.12 Å", "log10_prefactor": 12.3}, {"step": "vtms* → vtms(g)", "rev-vdW-DF2": [1.67, 1.67, 0.7, 3.7, 5.8], "r²SCAN+rVV10": [1.67, 1.67, 0.7, 3.7, 5.8], "optB88-vdW": [1.82, 1.82, -0.9, 2.4, 4.7], "RPBE": [0.66, 0.66, 11.4, 12.5, 13.1], "log10_prefactor": 18.4}, {"step": "Cu* → Cu(s)", "reaction_energy_eV": {"rev-vdW-DF2": -0.56, "r²SCAN+rVV10": -0.84, "optB88-vdW": -0.5, "RPBE": -0.47}}, {"step": "CuAl(s) → Cu(s) + Al*", "reaction_energy_eV": {"rev-vdW-DF2": 0.6, "r²SCAN+rVV10": 0.85, "optB88-vdW": 0.48, "RPBE": 0.65}}, {"step": "Al* + hfac* → Al(hfac)*", "rev-vdW-DF2": [-0.4, 2.2, 4.1, 5.4], "r²SCAN+rVV10": [-0.58, 1.03, 2.1, 4.0, 5.3], "optB88-vdW": [-0.32, 1.1, 1.4, 3.4, 4.8], "RPBE": [-0.17, 1.23, 0.0, 2.2, 3.8], "bonds_at_the_saddle": "Al–O 3.64 Å", "log10_prefactor": 13.1}]}, {"dose": "AlI3", "sum": "2 Cu(s) + Al(hfac)* + [AlI3]2(g) → 2 CuAl(s) + Al(hfac)I2(g) + 4 I*", "steps": [{"step": "[AlI3]2(g) → 2 AlI3*", "rev-vdW-DF2": [-4.03, 0.0, 3.1, 1.4, 0.2], "r²SCAN+rVV10": [-4.09, 0.0, 4.0, 2.5, 1.1], "optB88-vdW": [-4.18, 0.0, 3.4, 1.7, 0.4], "RPBE": [-2.27, 0.0, -0.9, -1.9, -2.6]}, {"step": "AlI3* → AlI2* + I*", "times": "2", "rev-vdW-DF2": [-0.08, 0.15, 11.2, 11.5, 11.7], "r²SCAN+rVV10": [-0.01, 0.35, 9.0, 9.7, 10.1], "optB88-vdW": [-0.06, 0.13, 11.4, 11.6, 11.8], "RPBE": [0.0, 0.36, 9.0, 9.7, 10.1], "bonds_at_the_saddle": "Al–I 3.65 Å", "log10_prefactor": 12.8}, {"step": "AlI2* → AlI* + I*", "times": "2", "rev-vdW-DF2": [-0.13, 0.14, 11.1, 11.3, 11.5], "r²SCAN+rVV10": [0.04, 0.36, 8.7, 9.4, 9.9], "optB88-vdW": [-0.18, 0.05, 12.0, 12.1, 12.2], "RPBE": [-0.12, 0.17, 10.8, 11.1, 11.3], "bonds_at_the_saddle": "Al–I 3.35 Å", "log10_prefactor": 12.6}, {"step": "AlI* → Al* + I*", "times": "2", "rev-vdW-DF2": [-0.14, 0.15, 10.7, 11.0, 11.2], "r²SCAN+rVV10": [-0.07, 0.25, 9.6, 10.0, 10.4], "optB88-vdW": [-0.18, 0.15, 10.7, 11.0, 11.2], "RPBE": [-0.14, 0.18, 10.4, 10.7, 11.0], "bonds_at_the_saddle": "Al–I 3.21 Å", "log10_prefactor": 12.3}, {"step": "Al(hfac)* + I* → Al(hfac)I*", "rev-vdW-DF2": [-0.32, 0.1, 10.9, 11.0, 11.2], "r²SCAN+rVV10": [-0.56, 0.04, 11.5, 11.6, 11.6], "optB88-vdW": [-0.33, 0.11, 10.7, 10.9, 11.1], "RPBE": [-0.41, 0.2, 9.8, 10.1, 10.4], "bonds_at_the_saddle": "Al–I 3.17 Å", "log10_prefactor": 11.9}, {"step": "Al(hfac)I* + I* → Al(hfac)I2*", "rev-vdW-DF2": [0.85, 0.87, 2.9, 4.6, 5.7], "r²SCAN+rVV10": [0.81, 0.86, 3.1, 4.7, 5.8], "optB88-vdW": [0.86, 0.88, 2.8, 4.5, 5.6], "RPBE": [0.95, 0.96, 2.0, 3.7, 5.0], "bonds_at_the_saddle": "Al–I 2.67 Å", "log10_prefactor": 12.2}, {"step": "Al(hfac)I2* → Al(hfac)I2(g)", "rev-vdW-DF2": [2.95, 2.95, -11.8, -6.4, -2.6], "r²SCAN+rVV10": [3.18, 3.18, -14.3, -8.5, -4.4], "optB88-vdW": [3.23, 3.23, -14.8, -8.9, -4.7], "RPBE": [0.79, 0.79, 11.1, 12.6, 13.1], "log10_prefactor": 19.5}, {"step": "Cu(s) + Al* → CuAl(s)", "times": "2", "reaction_energy_eV": {"rev-vdW-DF2": -0.6, "r²SCAN+rVV10": -0.85, "optB88-vdW": -0.48, "RPBE": -0.65}}]}, {"dose": "H2", "sum": "2 H2(g) + 4 I* → 4 HI(g)", "steps": [{"step": "H2(g) → H2*", "times": "2", "rev-vdW-DF2": [-0.05, 0.0, 5.8, 5.7, 5.7], "r²SCAN+rVV10": [-0.05, 0.0, 5.8, 5.7, 5.7], "optB88-vdW": [-0.06, 0.0, 5.8, 5.7, 5.7], "RPBE": [0.01, 0.01, 5.8, 5.7, 5.7]}, {"step": "H2* → 2 H*", "times": "2", "rev-vdW-DF2": [-0.36, 0.49, 6.2, 6.9, 7.3], "r²SCAN+rVV10": [-0.34, 0.64, 4.6, 5.6, 6.2], "optB88-vdW": [-0.46, 0.47, 6.5, 7.1, 7.5], "RPBE": [-0.26, 0.63, 4.7, 5.7, 6.3], "bonds_at_the_saddle": "H–H 0.97 Å", "log10_prefactor": 11.2}, {"step": "H* + I* → HI*", "times": "4", "rev-vdW-DF2": [1.73, 1.8, -5.9, -2.6, -0.2], "r²SCAN+rVV10": [1.77, 1.84, -6.3, -2.8, -0.4], "optB88-vdW": [1.85, 1.91, -7.1, -3.5, -1.0], "RPBE": [1.68, 1.73, -5.2, -1.9, 0.3], "bonds_at_the_saddle": "I–H 1.65 Å", "log10_prefactor": 13.3}, {"step": "HI* → HI(g)", "times": "4", "rev-vdW-DF2": [0.38, 0.38, 10.9, 11.5, 11.8], "r²SCAN+rVV10": [0.38, 0.38, 10.9, 11.5, 11.9], "optB88-vdW": [0.42, 0.42, 10.5, 11.1, 11.6], "RPBE": [-0.02, 0.0, 13.0, 13.1, 13.1], "log10_prefactor": 14.8}]}]}, "competing_reactions": {"fastest_steps_of_each_reactant_and_ligand": {"Cu(hfac)(vtms)*": [{"step": "Cu(hfac)(vtms)* → Cu(vtms)* + hfac*, with no saddle by assumption", "values": "as above"}, {"step": "Cu(hfac)(vtms)* → Cu(vtms)* + hfac*", "rev-vdW-DF2": [-0.39, 0.3, 9.3, 9.9, 10.3], "r²SCAN+rVV10": [-0.29, 0.47, 7.6, 8.4, 9.1], "optB88-vdW": [-0.34, 0.26, 9.8, 10.3, 10.6], "RPBE": [-0.62, 0.04, 12.2, 12.2, 12.3], "bonds_at_the_saddle": "Cu–O 3.20 Å", "log10_prefactor": 12.6}, {"step": "Cu(hfac)(vtms)* → Cu(hfac)* + vtms*", "note": "Its top isn't a converged saddle, but is held where a learned potential's was.", "rev-vdW-DF2": [-0.63, 0.61, 6.9, 8.0, 8.8], "r²SCAN+rVV10": [-0.49, 0.68, 6.2, 7.5, 8.3], "optB88-vdW": [-0.65, 0.6, 7.0, 8.1, 8.9], "RPBE": [-0.73, 0.27, 10.6, 11.1, 11.4], "log10_prefactor": 13.4}, {"step": "Cu(hfac)(vtms)* → Cu(hfac)(vtms)(g)", "rev-vdW-DF2": [3.68, 3.68, -19.8, -13.0, -8.3], "r²SCAN+rVV10": [3.98, 3.98, -23.0, -15.7, -10.6], "optB88-vdW": [4.07, 4.07, -24.0, -16.5, -11.2], "RPBE": [1.26, 1.26, 6.0, 8.3, 9.8], "log10_prefactor": 19.3}], "AlI3*": [{"step": "AlI3* → AlI2* + I*", "values": "as above"}, {"step": "AlI3* → AlI3(g)", "rev-vdW-DF2": [2.52, 2.52, -8.8, -4.3, -1.2], "r²SCAN+rVV10": [2.61, 2.61, -9.8, -5.2, -1.9], "optB88-vdW": [2.61, 2.61, -9.8, -5.1, -1.9], "RPBE": [1.45, 1.45, 2.6, 5.0, 6.8], "log10_prefactor": 17.8}], "H2*": [{"step": "H2* → H2(g)", "rev-vdW-DF2": [0.05, 0.05, 12.0, 12.0, 11.9], "r²SCAN+rVV10": [0.05, 0.05, 12.1, 12.0, 11.9], "optB88-vdW": [0.06, 0.06, 11.9, 11.9, 11.8], "RPBE": [-0.01, 0.0, 12.7, 12.5, 12.4], "log10_prefactor": 12.4}, {"step": "H2* → 2 H*", "values": "as above"}], "vtms*": [{"step": "vtms* → vtms(g)", "values": "as above"}, {"step": "vtms* → Si(CH3)2(CHCH2)* + CH3*", "rev-vdW-DF2": [-0.17, 1.59, -3.9, -1.0, 1.0], "r²SCAN+rVV10": [-0.08, 1.64, -4.5, -1.5, 0.6], "optB88-vdW": [-0.22, 1.62, -4.2, -1.3, 0.8], "RPBE": [-0.03, 1.78, -5.9, -2.7, -0.4], "bonds_at_the_saddle": "Si–C 2.61 Å", "log10_prefactor": 12.9}, {"step": "vtms* → Si(CH3)3* + CH2CH*", "rev-vdW-DF2": [0.68, 1.68, -4.9, -1.7, 0.5], "r²SCAN+rVV10": [0.9, 1.77, -5.8, -2.5, -0.2], "optB88-vdW": [0.61, 1.71, -5.1, -2.0, 0.3], "RPBE": [0.73, 1.75, -5.6, -2.4, -0.1], "bonds_at_the_saddle": "C–Si 2.69 Å", "log10_prefactor": 13.0}], "hfac*": [{"step": "hfac* → CF2C(O)CHC(CF3)O* + F*", "rev-vdW-DF2": [-1.87, 0.01, 12.6, 12.6, 12.6], "r²SCAN+rVV10": [-1.89, 0.0, 12.9, 12.8, 12.8], "optB88-vdW": [-1.96, 0.0, 12.7, 12.7, 12.7], "RPBE": [-2.03, 0.06, 12.0, 12.1, 12.1], "bonds_at_the_saddle": "C–F 1.57 Å", "log10_prefactor": 12.6}, {"step": "hfac* → CF3C(O)CC(CF3)O* + H*", "rev-vdW-DF2": [0.68, 1.77, -3.5, -0.4, 1.7], "r²SCAN+rVV10": [0.75, 1.81, -3.9, -0.8, 1.4], "optB88-vdW": [0.67, 1.91, -4.9, -1.7, 0.6], "RPBE": [0.55, 1.67, -2.4, 0.5, 2.5], "bonds_at_the_saddle": "C–H 1.56 Å", "log10_prefactor": 15.1}]}, "the_precursor_alone": {"about": "One dose and purge of the precursor on the clean face at 400 °C, in rev-vdW-DF2's simulation.", "gases_given_off_less_taken_up_per_nm2": {"Cu(hfac)(vtms)(g)": -1.0, "vtms(g)": 1.0}, "left_on_each_nm2": {"F*": 6.1, "O*": 1.0, "CCCHC(C)O*": 1.0, "Al*": 0.78, "Cu*": 0.3}, "one_of_its_routes": "4/5 CuAl(s) + Cu(hfac)(vtms)(g) → 1/5 Cu9Al4(s) + vtms(g) + CCCHC(C)O* + 6 F* + O*", "steps": [{"step": "Cu(hfac)(vtms)(g) → Cu(hfac)(vtms)*", "values": "as above"}, {"step": "Cu(hfac)(vtms)* → Cu(vtms)* + hfac*, with no saddle by assumption", "values": "as above"}, {"step": "hfac* → CF2C(O)CHC(CF3)O* + F*", "values": "as above"}, {"step": "CF2C(O)CHC(CF3)O* → CF3C(O)CHC(CF)O* + F*", "note": "Its lowest proposed path had no saddle. Any further barrier is the height of a pose on that path over the lowest one.", "rev-vdW-DF2": [-1.8, 0.08, 12.2, 12.3, 12.4], "r²SCAN+rVV10": [-1.74, 0.1, 12.0, 12.1, 12.2], "optB88-vdW": [-1.96, 0.04, 12.5, 12.6, 12.6], "RPBE": [-1.72, 0.14, 11.5, 11.7, 11.9], "log10_prefactor": 13.0}, {"step": "CF3C(O)CHC(CF)O* → CF2C(O)CHC(CF)O* + F*", "rev-vdW-DF2": [-1.53, 0.24, 10.1, 10.5, 10.8], "r²SCAN+rVV10": [-1.55, 0.23, 10.2, 10.6, 10.9], "optB88-vdW": [-1.69, 0.21, 10.4, 10.7, 11.0], "RPBE": [-1.03, 0.4, 8.4, 9.2, 9.7], "bonds_at_the_saddle": "C–F 1.58 Å", "log10_prefactor": 12.6}, {"step": "CF2C(O)CHC(CF)O* → CC(O)CHC(CF2)O* + F*", "rev-vdW-DF2": [-2.48, 0.4, 8.9, 9.6, 10.2], "r²SCAN+rVV10": [-2.61, 0.4, 8.9, 9.6, 10.2], "optB88-vdW": [-2.48, 0.42, 8.6, 9.4, 10.0], "RPBE": [-2.77, 0.37, 9.2, 9.9, 10.4], "bonds_at_the_saddle": "C–F 1.72 Å", "log10_prefactor": 13.1}, {"step": "Cu(vtms)* → Cu* + vtms*", "values": "as above"}, {"step": "CC(O)CHC(CF2)O* → CC(O)CHC(CF)O* + F*", "rev-vdW-DF2": [-1.58, 0.18, 11.2, 11.5, 11.7], "r²SCAN+rVV10": [-1.69, 0.16, 11.5, 11.7, 11.9], "optB88-vdW": [-1.72, 0.12, 11.9, 12.1, 12.2], "RPBE": [-1.39, 0.28, 10.2, 10.7, 11.0], "bonds_at_the_saddle": "C–F 1.82 Å", "log10_prefactor": 13.1}, {"step": "vtms* → vtms(g)", "values": "as above"}, {"step": "CC(O)CHC(CF)O* → CC(O)CHC(C)O* + F*", "rev-vdW-DF2": [-2.13, 0.15, 12.2, 12.4, 12.6], "r²SCAN+rVV10": [-2.06, 0.29, 10.7, 11.2, 11.5], "optB88-vdW": [-2.17, 0.09, 12.8, 12.9, 13.0], "RPBE": [-2.11, 0.1, 12.8, 12.9, 13.0], "bonds_at_the_saddle": "C–F 1.93 Å", "log10_prefactor": 13.7}, {"step": "CC(O)CHC(C)O* → CCCHC(C)O* + O*", "rev-vdW-DF2": [-0.87, 0.96, 3.5, 5.2, 6.5], "r²SCAN+rVV10": [-0.66, 1.09, 2.1, 4.1, 5.5], "optB88-vdW": [-1.11, 0.77, 5.5, 6.9, 7.9], "RPBE": [-0.94, 0.9, 4.1, 5.8, 6.9], "bonds_at_the_saddle": "C–O 1.90 Å", "log10_prefactor": 13.7}, {"step": "Cu* → Cu(s)", "values": "as above"}, {"step": "9/5 CuAl(s) → 1/5 Cu9Al4(s) + Al*", "times": "4/9", "reaction_energy_eV": {"rev-vdW-DF2": 0.4, "r²SCAN+rVV10": 0.63, "optB88-vdW": 0.31, "RPBE": 0.45}}, {"step": "9/4 Cu(s) + Al* → 1/4 Cu9Al4(s)", "times": "4/9", "reaction_energy_eV": {"rev-vdW-DF2": -0.84, "r²SCAN+rVV10": -1.13, "optB88-vdW": -0.69, "RPBE": -0.91}}]}, "by_thermodynamics": {"about": "Each reactant's most favourable overall reaction by itself or with the film, whatever its rate, among the calculated solids and this network's gases, by rev-vdW-DF2's free energy at 300 °C.", "Cu(hfac)(vtms)": {"reaction": "103/5 CuAl(s) + Cu(hfac)(vtms)(g) → 12/5 Cu9Al4(s) + 2/3 Al2O3(s) + 23/12 Al4C3(s) + 2 AlF3(s) + SiC(s) + 13/4 CH4(g)", "electronic energy, and free energy at 200, 300 and 400 °C with each gas at 1 bar, in eV": {"rev-vdW-DF2": [-25.85, -26.43, -26.47, -26.54], "r²SCAN+rVV10": [-28.18, -28.76, -28.81, -28.87], "optB88-vdW": [-27.76, -28.33, -28.38, -28.45], "RPBE": [-21.01, -21.59, -21.64, -21.7]}, "agreement": "The functionals agree on the sign at 300 °C, where they differ by up to 7.17 eV, or 27% of its mean size."}, "AlI3": "none", "H2": "none"}, "decomposition_in_the_gas": {"method": "Single points in Gaussian bases in our DFT code, on PBE0-D3(BJ) structures, for the single steps that a search with the learned potential OrbMol-v2 found likeliest. Saddles have transition-state theory's rates, and bonds that break without one a ceiling, from rejoining at every collision. The rates are for 10 Pa of the vapour in 100 Pa of N2, and are forward ones alone, so less is lost where the products rejoin. Surfaces, chains and routes of several steps aren't counted, and can be far faster. Against 5 measured rates of silanes' and aluminium alkyls' eliminations at high pressure, the rates were off by a mean factor of 18.1 in ωB97M-V, 19.8 in PBE0-D3(BJ) and 86.0 in r²SCAN-D4. As free-energy barriers, in ωB97M-V, 8 differences between them of over 0.2 eV (0.68 on average) were 29% off, and 100% had the right sign. So ωB97M-V missed our pass mark (tenfold, with differences under 50% off and 85% right in sign). No transition metal's rate was checked, nor the slowing at low pressure. These rates aren't in the simulation.", "Cu(hfac)(vtms)": {"fastest_at_400_°C": "Cu(hfac)(vtms) → Cu(hfac) + vtms", "log10 of a ceiling on the calculated channels' forward rate per second at 200, 300 and 400 °C": {"ωB97M-V": [1.1, 4.4, 6.4], "PBE0-D3(BJ)": [-0.4, 3.1, 5.6], "r²SCAN-D4": [-4.1, 0.1, 3.0], "ωB97M(2)": [-2.0, 1.8, 4.5], "CCSD(T)": [-1.2, 2.4, 5.0]}}, "AlI3": {"fastest_at_400_°C": "AlI3 → AlI2 + I", "log10 of a ceiling on the calculated channels' forward rate per second at 200, 300 and 400 °C": {"ωB97M-V": [-21.0, -15.3, -11.3], "PBE0-D3(BJ)": [-20.9, -15.2, -11.2], "r²SCAN-D4": [-20.4, -14.8, -10.9], "ωB97M(2)": [-22.0, -16.1, -12.0], "CCSD(T)": [-21.9, -16.1, -12.0]}, "notes_on_the_results": {"doubts": ["The splitting of Al2I6 isn't counted as decomposition. In ωB97M-V, 14.1% of the formula units in 10 Pa are single AlI3 at 100 °C, and 100% at 400 °C. The total lacks their reactions with each other, and the oligomers' own channels."]}}, "H2": {"fastest_at_400_°C": "H2 → 2 H", "log10 of a ceiling on the calculated channels' forward rate per second at 200, 300 and 400 °C": {"ωB97M-V": [-39.8, -31.6, -25.8], "PBE0-D3(BJ)": [-38.0, -30.1, -24.5], "r²SCAN-D4": [-39.4, -31.3, -25.6], "ωB97M(2)": [-39.8, -31.6, -25.8], "CCSD(T)": [-40.2, -31.9, -26.1]}}}}, "simulated_growth": {"about": "Simulated every 25 °C. Growth is the metal's atoms a nm² in the last cycle, and counts from 0.15. It's unlimited, as in chemical vapour deposition, if it's over 30 or if a dose of the precursor by itself still deposits over a quarter as much after 200 to 1,900 s of it, on the shared steps, which lack any traps or routes that this cycle's add. That deposit may then still be changing, by tenfold or more. What one reactant deposits otherwise is named at about that share, and etching is a net loss of the metal. Such rates assume an endless supply of gas. Self-limited growth needn't be saturated, since the cycle may clear the residues that stop a reactant by itself. A window is where growth is self-limited, the metal's share of the deposit is within 9 at.% of the film's, the precursor doesn't go on depositing with its residues, and no foreign solid is named. One is named only if it's favoured at the end of every dose (in unlimited growth, of the precursor's), among the elements and the incomplete set of compounds, nearly all binary, that were calculated. The face also has to hold over one atom a nm² of each of its foreign elements, even if only in whole ligands, so a solid may be favoured within a window too. Of several, the one that gains most for each of its atoms is named, though another may be more stable. All four functionals put every checked deposition from a halide, a carbonyl or RuO4 too far uphill, by about half of its enthalpy's mean size, so a lack of growth, or etching, may be false even where they agree.", "doubt": "As the precursor lands, a ligand already lets go of much of its hold on the metal, so its binding includes that, and its first barriers aren't those of the whole molecule. Whether a search finds such a form is partly chance, and can make similar precursors' binding differ by over 2 eV. The precursor's carbon has no sink in the model's main runs, so any that stays shuts the face, and limits the growth by assumption. A lack of deposition by the precursor alone, or a window's upper end, is therefore no sign that it's stable. In the other limit, if its carbon can also become graphite with no barrier, which may be too easy, the precursor alone still stops up to 650 °C in rev-vdW-DF2. Other residues, or fragments that don't reach bare C, can still shut the face, so that is no sign of stability either. Up to 400 °C the film is etched as CuI in only some functionals (325 to 400 °C in RPBE), so that may be their error. At 325 °C that gas's vapour pressure is about 1e-6 Pa in rev-vdW-DF2, 1e-10 Pa in r²SCAN+rVV10, 1e-7 Pa in optB88-vdW and 1e1 Pa in RPBE. Near or below the simulated amounts of F* and O*, DFT's layers rebuild the face or react, so their saturation is unsure, and a real face may go on reacting.", "rev-vdW-DF2": {"outcomes": {"50 to 325 °C": "no growth of CuAl, with solid Al2O3 favoured", "350 to 450 °C": "no growth of CuAl", "475 to 525 °C": "etching", "550 to 650 °C": "etching; a dose converts or removes nearly all of the main solid within reach, so the amounts may depend on that assumed depth"}, "°C": [100, 150, 200, 250, 300, 350, 400], "Cu in a cycle": [0, 0, 0, -0.01, -0.021, 0.011, 0], "Al in a cycle": [0, 0, -0.013, -0.012, -0.025, 0, 0], "Cu from the precursor alone, with no sink for its carbon": [0, 0, 0, 0, 0, 0, 0], "Cu from the precursor alone, if its residues can form solids, and its carbon graphite, with no barrier": [0, 0, 0, 0, 0, 0, 0], "still_changing_in_the_last_cycle": "225 to 300 and 350 to 375 °C", "where_the_film_loses_almost_only_Al,_which_can't_last": "200 °C", "C left in broken ligands by its first dose": [6.2, 5.8, 5.7, 5.6, 5.4, 5.2, 5.1], "at_400_°C_where_the_cycles_give_no_growth": {"left_on_each_nm2": {"O*": 8.2, "Cu*": 8.2, "I*": 4.8, "CuI*": 0.13}}}, "r²SCAN+rVV10": {"outcomes": {"50 to 650 °C": "no growth of CuAl, with solid Al2O3 favoured"}, "°C": [100, 150, 200, 250, 300, 350, 400], "Cu in a cycle": [0, 0, 0, 0, 0.0062, 0, 0], "Al in a cycle": [0, 0, 0, 0, 0, 0, 0], "Cu from the precursor alone, with no sink for its carbon": [0, 0, 0, 0, 0, 0, 0], "Cu from the precursor alone, if its residues can form solids, and its carbon graphite, with no barrier": [0, 0, 0, 0, 0, 0, 0], "still_changing_in_the_last_cycle": "350 to 400 °C", "C left in broken ligands by its first dose": [6.0, 5.7, 5.7, 5.7, 5.6, 5.5, 5.3], "at_400_°C_where_the_cycles_give_no_growth": {"left_on_each_nm2": {"O*": 11, "I*": 3.7, "Cu*": 1.5}, "most_limiting_step": "None was confirmed. Making H* + I* → HI* ten times faster both ways raises the growth a few cycles later from 0.00068 to 0.029, the most of 6 tried that pile up no residue, but that gain fades. Over the last 20 of 200 more cycles the mean growth is 0.00013 with that haste, and 0.00013 without. No other step was followed so long."}}, "optB88-vdW": {"outcomes": {"50 to 300 °C": "no growth of CuAl, with solid Al2O3 favoured", "325 to 450 °C": "no growth of CuAl", "475 to 525 °C": "etching", "550 to 650 °C": "etching; a dose converts or removes nearly all of the main solid within reach, so the amounts may depend on that assumed depth"}, "°C": [100, 150, 200, 250, 300, 350, 400], "Cu in a cycle": [0, 0, 0, -0.016, 0, 0, 0.0051], "Al in a cycle": [-0.0069, 0, -0.012, -0.026, -0.049, 0, 0], "Cu from the precursor alone, with no sink for its carbon": [0, 0, 0, 0, 0, 0, 0], "Cu from the precursor alone, if its residues can form solids, and its carbon graphite, with no barrier": [0, 0, 0, 0, 0, 0, 0.014], "still_changing_in_the_last_cycle": "200 to 275 and 425 to 450 °C", "where_the_film_loses_almost_only_Al,_which_can't_last": "75 to 100, 175 and 300 °C", "C left in broken ligands by its first dose": [6.3, 5.8, 5.5, 5.2, 5.1, 5.1, 5.0], "at_400_°C_where_the_cycles_give_no_growth": {"left_on_each_nm2": {"Cu*": 8.2, "O*": 5.7, "I*": 5.2, "F*": 3.1}, "most_limiting_step": "The face is still slowly filling with O, of which the doses remove less than they bring."}}, "RPBE": {"outcomes": {"50 to 175 °C": "no growth of CuAl, with solid Al2O3 favoured", "200 to 300 °C": "no growth of CuAl, with solid C favoured", "325 to 350 °C": "etching, with solid Al2O3 favoured", "375 °C": "etching, with solid C favoured", "400 to 450 °C": "etching, with solid C favoured; a dose converts or removes nearly all of the main solid within reach, so the amounts may depend on that assumed depth", "475 to 650 °C": "etching; a dose converts or removes nearly all of the main solid within reach, so the amounts may depend on that assumed depth"}, "°C": [100, 150, 200, 250, 300, 350, 400], "Cu in a cycle": [0, 0, -0.017, 0, -0.034, -0.62, -7.5], "Al in a cycle": [0, -0.0073, -0.018, -0.015, -0.039, -0.62, -7.5], "Cu from the precursor alone, with no sink for its carbon": [0, 0, 0, 0, 0, 0, 0], "Cu from the precursor alone, if its residues can form solids, and its carbon graphite, with no barrier": [0, 0, 0, 0, 0, 0, 0], "still_changing_in_the_last_cycle": "200 to 250 °C", "where_the_film_loses_almost_only_Al,_which_can't_last": "150 to 175 °C", "C left in broken ligands by its first dose": [3.8, 3.7, 3.7, 3.6, 3.6, 3.5, 3.4], "at_300_°C_where_the_cycles_give_no_growth": {"left_on_each_nm2": {"Cu*": 8.2, "F*": 4.9, "I*": 2.3, "O*": 1.8}}}, "rev-vdW-DF2, if every adsorbate crowds every other": {"50 to 300 °C": "no growth of CuAl, with solid Al2O3 favoured", "325 to 350 °C": "no growth of CuAl, with solid C favoured", "375 to 475 °C": "no growth of CuAl, with solid Al2O3 favoured", "500 to 600 °C": "etching, with solid Al2O3 favoured", "625 to 650 °C": "etching, with solid Al2O3 favoured; a dose converts or removes nearly all of the main solid within reach, so the amounts may depend on that assumed depth"}, "rev-vdW-DF2, if a metal atom can join or leave the film with one halogen, as at a kink": {"50 to 325 °C": "no growth of CuAl, with solid Al2O3 favoured", "350 to 450 °C": "no growth of CuAl", "475 to 525 °C": "etching", "550 to 650 °C": "etching; a dose converts or removes nearly all of the main solid within reach, so the amounts may depend on that assumed depth"}}, "one_simulated_cycle": {"about": "Cycle 100 of rev-vdW-DF2's simulation at 400 °C, on each nm². Only the largest amounts are given.", "doses": [{"dose": "Cu(hfac)(vtms)", "gases_given_off_less_taken_up": {}, "left_after_its_purge": {"O*": 8.2, "Cu*": 8.2, "I*": 4.8, "CuI*": 0.13}, "change_in_solids": {}}, {"dose": "AlI3", "gases_given_off_less_taken_up": {"AlI(g)": 0.88, "AlI3(g)": -0.88, "I2(g)": 0.61, "I(g)": 0.082}, "left_after_its_purge": {"O*": 8.2, "Cu*": 8.2, "I*": 5.2, "CuI*": 0.12}, "change_in_solids": {}}, {"dose": "H2", "gases_given_off_less_taken_up": {"HI(g)": 0.43, "H2(g)": -0.22, "I(g)": 0.005}, "left_after_its_purge": {"O*": 8.2, "Cu*": 8.2, "I*": 4.8, "CuI*": 0.13}, "change_in_solids": {}}]}, "simulated_window_up_to_400_°C": {"rev-vdW-DF2": "none", "r²SCAN+rVV10": "none", "optB88-vdW": "none", "RPBE": "none", "agreement": "No functional has one.", "rev-vdW-DF2, if every adsorbate crowds every other": "none", "rev-vdW-DF2, if the steps whose tops weren't found have no barrier": "none", "rev-vdW-DF2, if a metal atom can join or leave the film with one halogen, as at a kink": "none"}}